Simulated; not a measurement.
{"formula": "AlGeS", "space_group": "R-3m", "property": "orbital make-up of the electronic states", "method": {"name": "r²SCAN+rVV10, with Löwdin's projections of the states", "program": "our DFT code", "known_error": "In our tests on 61 crystals, our DFT code and VASP agreed within 0.05 eV on a centre and 1 point on a share nine times in ten, but another choice of orbitals often changes a share by 10 to 60% of itself, and typically moves a centre by 0.1 eV, or by 0.3 for an early metal's d and 0.7 for a metal's p."}, "notes": ["Our DFT code projects the states on free atoms' orbitals, made orthogonal by Löwdin's method, and our own script averages over energy, so counts and shares are approximate.", "A shell's centre is the mean energy of the middle 80% of its filled states, over all its element's atoms, and its marks are the means around their 10% and 90% points. Its count includes its share of the bonds, so a formally empty shell has one too.", "Energies are from the valence-band top, and states are counted down to −17 eV. A shell may have gaps between its marks, so its centre is a mean and needn't be a level. Weight in a distant band can pull a mark far out, and the centre too.", "The shares of the highest filled and the lowest empty state are means over any states that are degenerate with them. Those within 0.3 eV can differ, since a flatter band nearby can outweigh that state.", "The rest of the states lies in shells that aren't named, such as most elements' outer s, or in no orbital, as between the atoms."], "caution": "The crystal's structure or ground state is in some doubt; see the notes after the results.", "values": {"filled_shells": {"Al 3p": {"electrons_per_atom": 1.6, "centre_eV": null, "lower_mark_eV": null, "upper_mark_eV": -3.0}, "Ge 4s": {"electrons_per_atom": 1.2, "centre_eV": -9.36, "lower_mark_eV": -12.2, "upper_mark_eV": -5.2}, "Ge 4p": {"electrons_per_atom": 2.9, "centre_eV": -3.61, "lower_mark_eV": -8.9, "upper_mark_eV": -1.3}, "S 3p": {"electrons_per_atom": 4.7, "centre_eV": -5.2, "lower_mark_eV": -7.5, "upper_mark_eV": -3.3}}, "shares_within_0.3_eV_of_the_valence_band_top_percent": {"Ge 4p": 95, "Al 3p": 3, "S 3p": 1, "the rest": 1}, "shares_within_0.3_eV_of_the_conduction_band_bottom_percent": {"Al 3p": 52, "S 3p": 8, "Ge 4s": 7, "Ge 4p": 4, "the rest": 29}, "shares_of_the_highest_filled_state_percent": {"Ge 4p": 95, "Al 3p": 3, "S 3p": 1, "the rest": 1}, "shares_of_the_lowest_empty_state_percent": {"Al 3p": 55, "Ge 4s": 7, "S 3p": 6, "Ge 4p": 4, "the rest": 27}}, "structure": {"cell": {"a": 3.754, "c": 32.632}, "sites": [["Al", "6c", 0, 0, 0.2442], ["Ge", "6c", 0, 0, 0.3188], ["S", "6c", 0, 0, 0.1177]], "relaxed_in": "r²SCAN+rVV10", "starting_structure": "a calculated one from the Alexandria database"}, "ground_state": {"method": "r²SCAN+rVV10", "program": "our DFT code", "energy_above_hull_meV_per_atom": 66, "magnetic_order": "none"}, "notes_on_the_results": {"notes": ["Part of Al 3p lies far down, among the s bands, which pull its lower mark down to −15.1 eV, and can pull its centre too, which comes out at −7.32 eV, so neither is given as a value.", "The remaining notes are on the crystal's structure and ground state.", "At its size, the gap in r²SCAN+rVV10 is typically 20 to 40% too narrow, by our tests, and can be under half the real one."]}, "run_times": {"this_property": ["Our DFT code, r²SCAN+rVV10 single point with density of states (6 atoms, 9×9×9 k-mesh, 17×17×17 k-mesh for the density of states): 12 s on 16 vCPUs (AMD EPYC)."]}}